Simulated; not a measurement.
{"fragment": "CF2", "formula": "CF2", "face": "W(110)", "about": "Part of a network of reactions for the thermal atomic layer deposition of W on itself. The slab was cut from the crystal at rev-vdW-DF2's lattice (a = 3.172 Å), and is 6.7 Å thick, with its lowest 50% of atoms held. In rev-vdW-DF2's tests of this slab with Cl, CO and an adatom, a finer k-mesh than the energies' moved an energy of adsorption by up to 0.04 eV (2.1%), a wider cell (where the site was the same) by 0.010 eV (0.5%), and more held layers by 0.02 eV (0.8%), where the percentages are of those energies' mean size.", "method": "Plane-wave PAW DFT. rev-vdW-DF2 made the structures and vibrations, from starts that learned potentials proposed, and r²SCAN+rVV10, optB88-vdW and RPBE are single points on those structures. optB88-vdW is close kin to rev-vdW-DF2, so their agreement shows little, and RPBE has no dispersion, so it binds large fragments too weakly. A star marks what is adsorbed. Each fragment is alone in its cell on a clean face, where a film that grows is crowded and rough. Energies are electronic, with no zero-point energy unless they say so. The slab is W64, with its lowest 32 atoms held, in a cell of 1.14 nm² by 22.5 Å, with a dipole correction. Its k-mesh is 3×3 for structures and 3×3 for energies, which are extrapolated from a Gaussian smearing of 0.2 eV. Each energy had a search for lower electronic states. rev-vdW-DF2's also tested for a magnet, and the other methods have spin only where it found one. Free molecules and solids were relaxed in rev-vdW-DF2 too, in cells and meshes of their own, and each method has one cutoff for them and the slab. Atoms count as bonded within 1.22 times the sum of their covalent radii plus 0.1 Å, and hollows of different stacking aren't told apart. Wavenumbers are with the slab held still, so by the reduced mass the stretch of a bond to one of its atoms is too low, by up to about half where that atom is much the lighter.", "search": "The learned potential PET-MAD relaxed 112 starts, which were made by docking it at random sites. It then tried 64 changes to the lowest. Another learned potential relaxed 144 more starts. DFT relaxed 5 of the proposed structures.", "known_errors": ["Against 9 binding energies of H, O and small molecules on Ru, Rh and Ir, derived from measurements, the mean absolute error was 0.33 eV (29% of the mean size) in rev-vdW-DF2, 0.49 (43%) in r²SCAN+rVV10, 0.33 (29%) in optB88-vdW and 0.29 (25%) in RPBE. In rev-vdW-DF2, all of them were too strong. RPBE's error is mostly that of NH₃ and two alkanes, which it binds too weakly or not at all. In rev-vdW-DF2, 7 differences between them of over 0.2 eV (0.61 on average) were 25% off, and 100% had the right sign. So rev-vdW-DF2 missed our pass mark (0.2 eV and 25%, with differences under 50% off and 85% right in sign). Trends between faces are barely tested. No measured case had a halogen, a precursor or a large ligand, or was on Mo or a compound.", "A random 75 early fragments were searched again, about three times as hard and from another seed. In rev-vdW-DF2 that found a state over 0.1 eV lower (3% of a mean formation energy) in 6 of them, by at most 0.8 eV. The larger ones among them had had about 50 to 65 starts on PET-MAD, where later ones have 112."], "first_starts_that_became_something_else_on_PET-MAD": {"CF* + F*": 89}, "formation_energy_eV": {"reaction": "2 HF(g) + CH4(g) → CF2* + 3 H2(g)", "rev-vdW-DF2": 2.12, "r²SCAN+rVV10": 2.1, "optB88-vdW": 2.08, "RPBE": 2.91, "range": "0.83 eV, 36% of their mean size (0.04 eV without RPBE)", "signs": "agree"}, "in_rev-vdW-DF2": {"bonded": "F to 1 W (×2); C to 3 W", "bonds_to_the_slab_Å": {"F1–W(s)": [2.44], "C2–W(s)": [2.05, 2.46, 2.46], "F3–W(s)": [2.43]}, "own_bonds_Å": {"F1–C2": 1.42, "C2–F3": 1.43}, "bader_charge_e": -0.9, "bader_charges_e": {"F1": -0.62, "C2": 0.33, "F3": -0.62}, "work_function_eV": {"clean": 5.02, "with_it": 5.07}, "d_band_centre_of_the_bonded_atoms_when_clean_eV": 0.0, "largest_move_of_a_slab_atom_Å": 0.1, "wavenumbers_cm-1": "11i 78 104 243 284 319 525 734 862", "structure_Å": "F1 0.00 0.00 2.37; C2 -0.21 -1.19 1.62; F3 -1.27 -1.80 2.36; W(s) -0.10 0.68 0.03; W(s) -1.94 -1.92 0.03; W(s) 0.89 -1.97 0.07"}, "doubts": ["Some of these results are doubtful; see the notes after them."], "notes_on_the_results": {"doubts": ["In DFT 4 of its 5 starts didn't stay whole, and the lowest of those became CF* + F*, so this minimum may be a high and short-lived one, whose energy is no guide to how strongly the face binds it."]}, "run_times": ["a search for a fragment's poses with the learned potential PET-MAD (67 atoms): 597 s on 16 vCPUs (Intel Xeon).", "relaxations with a learned potential, and not DFT (67 atoms): 22 s on one shared H100.", "rev-vdW-DF2 relaxation of a slab, 6 runs (64 to 67 atoms): 78 to 874 s each on 16 vCPUs (AMD EPYC, Intel Xeon).", "rev-vdW-DF2 single point on a slab, with a search for lower electronic states, 3 runs (64 to 67 atoms): 35 to 337 s each on 16 vCPUs (AMD EPYC).", "r²SCAN+rVV10 single point on a slab, with a search for lower electronic states, 2 runs (64 to 67 atoms): 196 to 244 s each on 16 vCPUs (Intel Xeon).", "optB88-vdW single point on a slab, with a search for lower electronic states, 2 runs (64 to 67 atoms): 75 to 187 s each on 16 vCPUs (AMD EPYC, Intel Xeon).", "RPBE single point on a slab, with a search for lower electronic states, 2 runs (64 to 67 atoms): 33 to 36 s each on 16 vCPUs (AMD EPYC).", "rev-vdW-DF2 force constants of an adsorbate by finite differences in the DFT code (67 atoms): 643 s on 16 vCPUs (Intel Xeon)."]}